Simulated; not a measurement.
{"formula": "SrZnAsF", "space_group": "P4/nmm", "property": "infrared spectrum", "method": {"name": "r²SCAN, from the harmonic vibrations at Γ and the Born charges", "program": "dft", "known_error": "In our tests of r²SCAN on 200 measured infrared and Raman lines of 41 crystals, half of the frequencies were within 1.6% and nine in ten within 7%, soft ones worst, but no intensity was compared with a measurement."}, "notes": ["By symmetry, the optical modes are 2A1g + 2B1g + 4Eg, seen in Raman spectra alone; and 3A2u + 3Eu, seen in infrared spectra alone.", "The lines are at their harmonic, transverse frequencies. Stability away from Γ wasn't calculated. Intensities are areas, averaged over directions and for a mole of the formula as it's written. A relative one has the largest as 100, and is null where symmetry forbids the line. Brackets give the direction of the field that is absorbed. Only the main shares of the kinetic energy are given. A line with no motion named may still stretch bonds."], "structure": {"origin_choice": 2, "cell": {"a": 4.099, "c": 9.124}, "sites": [["Sr", "2c", 0.25, 0.25, 0.3468], ["Zn", "2a", 0.75, 0.25, 0], ["As", "2c", 0.25, 0.25, 0.8318], ["F", "2b", 0.75, 0.25, 0.5]], "relaxed_in": "r²SCAN", "starting_structure": "a calculated one from the Materials Project"}, "values": {"infrared_active_lines": 6, "strongest_line_cm-1": 150, "its_intensity_km_per_mol": 465, "total_intensity_km_per_mol": 1259, "highest_polar_longitudinal_frequency_cm-1": 373, "lines": [{"frequency_cm-1": 73, "symmetry": "Eu (⊥ c)", "relative_intensity": 1, "raman_active": false, "kinetic_energy": "Sr 45%, Zn 36%"}, {"frequency_cm-1": 86, "symmetry": "Eg", "relative_intensity": null, "raman_active": true, "kinetic_energy": "As 51%, Zn 27%, Sr 22%"}, {"frequency_cm-1": 95, "symmetry": "A2u (∥ c)", "relative_intensity": 12, "raman_active": false, "kinetic_energy": "Sr 55%, As 28%"}, {"frequency_cm-1": 118, "symmetry": "Eg", "relative_intensity": null, "raman_active": true, "kinetic_energy": "Sr 74%, Zn 16%"}, {"frequency_cm-1": 128, "symmetry": "B1g", "relative_intensity": null, "raman_active": true, "kinetic_energy": "Zn 100%", "motion": "stretches Zn–As"}, {"frequency_cm-1": 150, "symmetry": "Eu (⊥ c)", "relative_intensity": 100, "raman_active": false, "kinetic_energy": "As 59%, Zn 38%", "motion": "stretches Zn–As"}, {"frequency_cm-1": 165, "symmetry": "A1g", "relative_intensity": null, "raman_active": true, "kinetic_energy": "Sr 80%, As 20%"}, {"frequency_cm-1": 179, "symmetry": "Eg", "relative_intensity": null, "raman_active": true, "kinetic_energy": "Zn 57%, As 41%", "motion": "stretches Zn–As"}, {"frequency_cm-1": 194, "symmetry": "A1g", "relative_intensity": null, "raman_active": true, "kinetic_energy": "As 80%, Sr 20%", "motion": "stretches Zn–As"}, {"frequency_cm-1": 215, "symmetry": "A2u (∥ c)", "relative_intensity": 36, "raman_active": false, "kinetic_energy": "Zn 51%, As 29%, F 19%", "motion": "stretches Zn–As"}, {"frequency_cm-1": 228, "symmetry": "B1g", "relative_intensity": null, "raman_active": true, "kinetic_energy": "F 100%", "motion": "stretches Sr–F"}, {"frequency_cm-1": 230, "symmetry": "Eu (⊥ c)", "relative_intensity": 66, "raman_active": false, "kinetic_energy": "F 83%, Sr 17%", "motion": "stretches Sr–F"}, {"frequency_cm-1": 291, "symmetry": "A2u (∥ c)", "relative_intensity": 55, "raman_active": false, "kinetic_energy": "F 70%", "motion": "stretches Sr–F"}, {"frequency_cm-1": 296, "symmetry": "Eg", "relative_intensity": null, "raman_active": true, "kinetic_energy": "F 98%", "motion": "stretches Sr–F"}]}, "ground_state": {"method": "r²SCAN", "program": "dft", "energy_above_hull_meV_per_atom": 0, "magnetic_order": "none"}, "notes_on_the_results": {"notes": ["The Born charges, as means over directions and each element's atoms, are 2.89 for Sr, 1.57 for Zn, −2.70 for As and −1.77 for F.", "The remaining notes are on the crystal's structure and ground state.", "At its size, the gap in r²SCAN is typically 20 to 40% too narrow, by our tests, and can be under half the real one."]}, "run_times": {"this_property": ["r²SCAN DFPT Γ-point phonons, permittivity and Born charges with their ground state (8 atoms, 144 k-points, 1,152-point k-mesh for the density and further k-points of its own for the field's response): 74 s on 16 vCPUs (AMD EPYC)."]}}